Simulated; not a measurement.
{"formula": "ScPdPt", "space_group": "Cmcm", "property": "relaxed structure and formation energy", "method": {"name": "r²SCAN", "program": "our DFT code", "known_error": "On alloys and other crystals with few anions or none in our tests, it missed measured formation enthalpies by 0.05 eV per atom and volumes by 1.5% on average. Its competing phases and elements may have used any of our builds. Put on one zero, their energies agreed within 0.13 meV per atom in nine of ten, but about one magnetic run in fifty ended in another state."}, "notes": ["The values with spin–orbit coupling rest on a further run, with no atom moved. All the others leave it out. In our tests on six compounds, our DFT code and VASP differed by 0.01 eV per atom on average in the coupling's effect on the formation energy.", "The hull is built from a list of measured and predicted phases of these elements, in the same method. Most of those were relaxed by a learned potential and then loosely by DFT, which in a few left the potential's cell as it was.", "In our tests the cohesive energies of 22 transition metals missed by 0.4 eV per atom on average, and a compound carries its elements' errors in proportion.", "The states at the Fermi level are averaged over about 0.1 eV.", "The formation energy is relative to hcp Sc (ferromagnetic in r²SCAN, unlike the real metal; the moments lower that metal by about 40 meV per Sc atom), fcc Pd (ferromagnetic in r²SCAN, unlike the real metal; the moments lower that metal by about 10 meV per Pd atom) and fcc Pt.", "Our list of phases has no other structure of this formula, so none was compared."], "structure": {"cell": {"a": 4.407, "b": 8.549, "c": 5.425}, "sites": [["Sc", "4c", 0, 0.3042, 0.25], ["Pd", "4a", 0, 0, 0], ["Pt", "4c", 0, 0.6168, 0.25]], "relaxed_in": "r²SCAN", "before_relaxation": {"source": "a calculated one from the Alexandria database", "space_group": "Pnma", "cell": {"a": 5.498, "b": 4.455, "c": 8.474}, "sites": [["Sc", "4c", 0.2396, 0.25, 0.0581], ["Pd", "4c", 0.015, 0.25, 0.7418], ["Pt", "4c", 0.2418, 0.25, 0.3739]]}}, "values": {"formation_energy_eV_per_atom": -1.045, "energy_above_hull_meV_per_atom": 39, "cohesive_energy_eV_per_atom": 5.65, "band_gap_eV": 0.0, "states_at_fermi_level_per_eV_per_atom": 0.38, "unenhanced_sommerfeld_coefficient_mJ_per_K2_per_mol_of_atoms": 0.89, "density_g_per_cm3": 11.26, "volume_Å3_per_atom": 17.03, "magnetic_order": "none", "formation_energy_with_spin_orbit_eV_per_atom": -1.019, "band_gap_with_spin_orbit_eV": 0.0, "states_at_fermi_level_with_spin_orbit_per_eV_per_atom": 0.39, "dimensions_of_bonding": 3, "is_polar": false, "nearest_neighbours_Å": {"Sc–Pt": 2.67, "Pd–Pd": 2.71}, "neighbours": {"Sc": "5 Pt (1 at 2.67, 2 at 2.72 and 2 at 2.80 Å), 6 Pd (2 at 2.93 and 4 at 3.08 Å) and 4 Sc at 3.62 Å", "Pd": "2 Pd at 2.71 Å, 4 Pt at 2.77 Å and 6 Sc (2 at 2.93 and 4 at 3.08 Å)", "Pt": "5 Sc (1 at 2.67, 2 at 2.72 and 2 at 2.80 Å) and 4 Pd at 2.77 Å"}, "shortest_distances_of_other_pairs_Å": {"Pt–Pt": 3.37}, "lowest_mixture_of_other_formulas": [{"formula": "ScPd3", "space_group": "Pm-3m", "share_of_atoms": 0.444, "formation_energy_eV_per_atom": -0.867, "structure_is_from": "the Materials Project"}, {"formula": "ScPt2", "space_group": "I4_1/amd", "share_of_atoms": 0.333, "formation_energy_eV_per_atom": -1.218, "structure_is_from": "Alexandria"}, {"formula": "ScPt", "space_group": "Cmcm", "share_of_atoms": 0.222, "formation_energy_eV_per_atom": -1.32, "structure_is_from": "OQMD"}], "energy_above_that_mixture_meV_per_atom": 39}, "notes_on_the_results": {"notes": ["DFT reaches this structure both by itself and after a learned potential has taken the relaxation's first steps. No distortion of lower symmetry was looked for, except any that an order of spins or orbitals brings, so the crystal may be unstable against one.", "The crystal's relaxation began in space group Pnma with 12 atoms in the primitive cell, and ended within 0.03 Å of the higher symmetry of space group Cmcm.", "The ScPt in the mixture lies 15 meV per atom below a measured form, which is in space group Pm-3m (COD 1523662).", "No lower state came from starting with parallel spins."]}, "run_times": {"relaxation_and_ground_state": ["The learned potential PET-MAD, first guess at the structure, which DFT may not use (12 atoms): 12 s on 4 vCPUs (Intel Xeon).", "Our DFT code, r²SCAN single point, 10 runs: from 7 s (6 atoms, 320 k-points, light settings) to 38 s (12 atoms, 180 k-points, spin-polarised, light settings) on 4 vCPUs (Intel Xeon), summing to 3.1 min.", "Our DFT code, r²SCAN relaxation, 4 runs: from 4 s (6 atoms, 480 k-points, 5 steps) to 34 s (12 atoms, 180 k-points, 6 steps) on 16 vCPUs, summing to 85 s.", "Our DFT code, r²SCAN relaxation (12 atoms, 90 k-points, 4 steps): 16 s on 4 vCPUs (Intel Xeon).", "Our DFT code, r²SCAN single point with band energies (6 atoms, 480 k-points, bands at 333 k-points): 9 s on 16 vCPUs (Intel Xeon).", "Our DFT code, r²SCAN single point with density of states (6 atoms, 300 k-points, 2,400-point k-mesh for the density of states): 10 s on 16 vCPUs (Intel Xeon).", "Our DFT code, r²SCAN+SOC single point with density of states (6 atoms, 300 k-points, 2,400-point k-mesh for the density of states): 30 s on 16 vCPUs (Intel Xeon).", "Together these used 50 vCPU-minutes."]}}